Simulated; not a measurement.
{"series": "Atoms on a site of W, beside a vacancy on a site of S, in monolayer WS₂", "what_changes": "what is put in", "about": "These values are gathered from the members' own records, and the series may have further members that aren't given here. A pair of members is compared in the methods that have both. The methods disagree on it if two put it in opposite orders, each by more than any stated margin, and it's otherwise too close to tell if one is within that margin. Signs are counted likewise. A percentage is null where the mean size is within the margin. Agreement between methods doesn't show that they're right.", "quantities": [{"quantity": "the neutral defect's formation energy, with every element from its own phase, in eV", "methods_and_checks": ["Plane-wave DFT, of single defects or pairs in free-standing monolayers, in cells of 72 to 252 sites at Γ, with no spin–orbit coupling. Each charge's lowest shape and spin was searched for, and charged cells are corrected to a lone defect. HSE06, r²SCAN+rVV10 and rev-vdW-DF2 are relaxed on their own lattices. The screened hybrid, whose exact exchange follows the sheet's screening, is a single point on HSE06's structure. X_Y is X on a site of Y, v a vacancy, ad an adatom and i an interstitial. The levels missed their lab check, by about 15% of the gap against 12 that were measured on substrates, and ordered those no better than chance. HSE06's type of doping was right in 24 of 26 cases. No formation energy was checked against a measurement."], "members": [{"member": "v_W–v_S", "HSE06": 8.36, "r²SCAN+rVV10": 7.84, "rev-vdW-DF2": 7.56}, {"member": "Al_W–v_S", "HSE06": 5.11, "r²SCAN+rVV10": 4.87, "rev-vdW-DF2": 4.86}, {"member": "Si_W–v_S", "HSE06": 5.69, "r²SCAN+rVV10": 5.54, "rev-vdW-DF2": 5.57}, {"member": "Sc_W–v_S", "HSE06": 3.05, "r²SCAN+rVV10": 2.75, "rev-vdW-DF2": 2.8}, {"member": "Ti_W–v_S", "HSE06": 2.54, "r²SCAN+rVV10": 2.41, "rev-vdW-DF2": 2.48}, {"member": "V_W–v_S", "note": "Its reservoir is a metal that HSE06 suits poorly.", "HSE06": 2.89, "r²SCAN+rVV10": 2.93, "rev-vdW-DF2": 2.96}, {"member": "Cr_W–v_S", "note": "Its reservoir is a metal that HSE06 suits poorly. At the charge 0, r²SCAN+rVV10 has another shape or spin than HSE06, and rev-vdW-DF2 starts from that.", "HSE06": 4.29, "r²SCAN+rVV10": 3.82, "rev-vdW-DF2": 3.47}, {"member": "Mn_W–v_S", "note": "Its reservoir is a metal that HSE06 suits poorly.", "HSE06": 4.66, "r²SCAN+rVV10": 3.97, "rev-vdW-DF2": 3.84}, {"member": "Fe_W–v_S", "note": "Its reservoir is a metal that HSE06 suits poorly. At the charge 0, r²SCAN+rVV10 has another shape or spin than HSE06, and rev-vdW-DF2 starts from that.", "HSE06": 5.45, "r²SCAN+rVV10": 5.11, "rev-vdW-DF2": 4.41}, {"member": "Co_W–v_S", "note": "Its reservoir is a metal that HSE06 suits poorly.", "HSE06": 5.67, "r²SCAN+rVV10": 5.32, "rev-vdW-DF2": 5.03}, {"member": "Ni_W–v_S", "note": "Its reservoir is a metal that HSE06 suits poorly.", "HSE06": 5.94, "r²SCAN+rVV10": 5.74, "rev-vdW-DF2": 5.64}, {"member": "Cu_W–v_S", "HSE06": 7.46, "r²SCAN+rVV10": 7.12, "rev-vdW-DF2": 7.09}, {"member": "Zn_W–v_S", "HSE06": 7.09, "r²SCAN+rVV10": 6.76, "rev-vdW-DF2": 6.74}, {"member": "Y_W–v_S", "HSE06": 3.49, "r²SCAN+rVV10": 3.13, "rev-vdW-DF2": 3.22}, {"member": "Zr_W–v_S", "HSE06": 2.4, "r²SCAN+rVV10": 2.25, "rev-vdW-DF2": 2.37}, {"member": "Nb_W–v_S", "HSE06": 2.39, "r²SCAN+rVV10": 2.37, "rev-vdW-DF2": 2.41}, {"member": "Mo_W–v_S", "HSE06": 2.86, "r²SCAN+rVV10": 2.84, "rev-vdW-DF2": 2.74}, {"member": "Ru_W–v_S", "note": "Its reservoir is a metal that HSE06 suits poorly.", "HSE06": 4.12, "r²SCAN+rVV10": 4.33, "rev-vdW-DF2": 4.21}, {"member": "Pd_W–v_S", "note": "Its reservoir is a metal that HSE06 suits poorly.", "HSE06": 6.39, "r²SCAN+rVV10": 6.35, "rev-vdW-DF2": 6.15}, {"member": "Sn_W–v_S", "note": "At the charge 0, r²SCAN+rVV10 has another shape or spin than HSE06, and rev-vdW-DF2 starts from that.", "HSE06": 7.53, "r²SCAN+rVV10": 7.16, "rev-vdW-DF2": 7.0}, {"member": "Sb_W–v_S", "HSE06": 7.85, "r²SCAN+rVV10": 7.52, "rev-vdW-DF2": 7.29}, {"member": "Hf_W–v_S", "HSE06": 2.56, "r²SCAN+rVV10": 2.38, "rev-vdW-DF2": 2.52}, {"member": "Ta_W–v_S", "HSE06": 2.46, "r²SCAN+rVV10": 2.47, "rev-vdW-DF2": 2.49}], "agreement": {"margin": 0.1, "all methods": {"on_each_member's_sign": {"agree": 23, "disagree": 0}, "on_each_pair's_order": {"agree": 236, "disagree": 4, "too_close_to_tell": 13}}, "r²SCAN+rVV10 against HSE06": {"on_each_member's_sign": {"agree": 23, "disagree": 0}, "on_each_pair's_order": {"agree": 238, "disagree": 3, "too_close_to_tell": 12}, "mean_difference": -0.229, "mean_absolute_difference_as_percent_of_the_mean_size": 5.3, "mean_absolute_difference_in_changes_between_members_as_percent_of_their_mean_size": 10.1}, "rev-vdW-DF2 against HSE06": {"on_each_member's_sign": {"agree": 23, "disagree": 0}, "on_each_pair's_order": {"agree": 237, "disagree": 4, "too_close_to_tell": 12}, "mean_difference": -0.322, "mean_absolute_difference_as_percent_of_the_mean_size": 7.1, "mean_absolute_difference_in_changes_between_members_as_percent_of_their_mean_size": 16.0}}}, {"quantity": "the (+1/0) level, in eV above the middle of each method's own gap", "methods_and_checks": ["Plane-wave DFT, of single defects or pairs in free-standing monolayers, in cells of 72 to 252 sites at Γ, with no spin–orbit coupling. Each charge's lowest shape and spin was searched for, and charged cells are corrected to a lone defect. HSE06, r²SCAN+rVV10 and rev-vdW-DF2 are relaxed on their own lattices. The screened hybrid, whose exact exchange follows the sheet's screening, is a single point on HSE06's structure. X_Y is X on a site of Y, v a vacancy, ad an adatom and i an interstitial. The levels missed their lab check, by about 15% of the gap against 12 that were measured on substrates, and ordered those no better than chance. HSE06's type of doping was right in 24 of 26 cases. No formation energy was checked against a measurement."], "members": [{"member": "v_W–v_S", "note": "HSE06's gap is 2.36 eV.", "HSE06": -1.29, "screened hybrid": -1.24, "r²SCAN+rVV10": -1.2, "rev-vdW-DF2": -1.19}, {"member": "Al_W–v_S", "note": "HSE06's gap is 2.36 eV.", "HSE06": -1.02, "screened hybrid": -1.0, "r²SCAN+rVV10": -0.95, "rev-vdW-DF2": -0.92}, {"member": "Si_W–v_S", "note": "HSE06's gap is 2.36 eV.", "HSE06": -0.96, "screened hybrid": -0.9, "r²SCAN+rVV10": -0.86, "rev-vdW-DF2": -0.89}, {"member": "Sc_W–v_S", "note": "HSE06's gap is 2.36 eV.", "HSE06": -1.15, "screened hybrid": -1.14, "r²SCAN+rVV10": -1.1, "rev-vdW-DF2": -1.13}, {"member": "Ti_W–v_S", "note": "HSE06's gap is 2.36 eV. The defect overlaps its images, so this value depends on the cell's size. In r²SCAN+rVV10 it moves by -0.12 eV from Γ to the zone's boundary. At the charge +1, r²SCAN+rVV10 has another shape or spin than HSE06, and rev-vdW-DF2 starts from that.", "HSE06": -1.28, "screened hybrid": -1.24, "r²SCAN+rVV10": -1.18, "rev-vdW-DF2": -1.16}, {"member": "V_W–v_S", "note": "HSE06's gap is 2.36 eV.", "HSE06": -1.36, "screened hybrid": -1.34, "r²SCAN+rVV10": -1.25}, {"member": "Cr_W–v_S", "note": "HSE06's gap is 2.36 eV. At the charge 0, r²SCAN+rVV10 has another shape or spin than HSE06, and rev-vdW-DF2 starts from that.", "HSE06": -1.18, "screened hybrid": -1.17, "r²SCAN+rVV10": -1.2}, {"member": "Mn_W–v_S", "note": "HSE06's gap is 2.36 eV.", "HSE06": -0.94, "screened hybrid": -0.98, "r²SCAN+rVV10": -1.0, "rev-vdW-DF2": -1.26}, {"member": "Fe_W–v_S", "note": "HSE06's gap is 2.36 eV. At the charge 0, r²SCAN+rVV10 has another shape or spin than HSE06, and rev-vdW-DF2 starts from that.", "HSE06": -1.04, "screened hybrid": -0.79, "r²SCAN+rVV10": -0.84, "rev-vdW-DF2": -0.91}, {"member": "Co_W–v_S", "note": "HSE06's gap is 2.36 eV.", "HSE06": -0.82, "screened hybrid": -0.76, "r²SCAN+rVV10": -0.7, "rev-vdW-DF2": -0.64}, {"member": "Ni_W–v_S", "note": "HSE06's gap is 2.36 eV.", "HSE06": -0.84, "screened hybrid": -0.79, "r²SCAN+rVV10": -0.77, "rev-vdW-DF2": -0.79}, {"member": "Cu_W–v_S", "note": "HSE06's gap is 2.36 eV.", "HSE06": -0.88, "screened hybrid": -0.84, "r²SCAN+rVV10": -0.8, "rev-vdW-DF2": -0.76}, {"member": "Zn_W–v_S", "note": "HSE06's gap is 2.36 eV.", "HSE06": -0.98, "screened hybrid": -0.96, "r²SCAN+rVV10": -0.92, "rev-vdW-DF2": -0.89}, {"member": "Y_W–v_S", "note": "HSE06's gap is 2.36 eV.", "HSE06": -1.14, "screened hybrid": -1.12, "r²SCAN+rVV10": -1.07, "rev-vdW-DF2": -1.03}, {"member": "Zr_W–v_S", "note": "HSE06's gap is 2.36 eV. The defect overlaps its images, so this value depends on the cell's size. In r²SCAN+rVV10 it moves by -0.13 eV from Γ to the zone's boundary.", "HSE06": -1.34, "screened hybrid": -1.3, "r²SCAN+rVV10": -1.21, "rev-vdW-DF2": -1.18}, {"member": "Nb_W–v_S", "note": "HSE06's gap is 2.36 eV.", "HSE06": -1.44, "screened hybrid": -1.4, "r²SCAN+rVV10": -1.25}, {"member": "Mo_W–v_S", "note": "No such level was found in or near the gap."}, {"member": "Ru_W–v_S", "note": "HSE06's gap is 2.36 eV.", "HSE06": -0.86, "screened hybrid": -0.81, "r²SCAN+rVV10": -0.78, "rev-vdW-DF2": -0.83}, {"member": "Pd_W–v_S", "note": "HSE06's gap is 2.36 eV.", "HSE06": -0.69, "screened hybrid": -0.65, "r²SCAN+rVV10": -0.65, "rev-vdW-DF2": -0.69}, {"member": "Sn_W–v_S", "note": "HSE06's gap is 2.36 eV. At the charge 0, r²SCAN+rVV10 has another shape or spin than HSE06, and rev-vdW-DF2 starts from that.", "HSE06": -0.99, "screened hybrid": -0.97, "r²SCAN+rVV10": -0.92, "rev-vdW-DF2": -0.89}, {"member": "Sb_W–v_S", "note": "HSE06's gap is 2.36 eV.", "HSE06": -1.04, "screened hybrid": -1.01, "r²SCAN+rVV10": -0.95, "rev-vdW-DF2": -0.91}, {"member": "Hf_W–v_S", "note": "HSE06's gap is 2.36 eV. The defect overlaps its images, so this value depends on the cell's size. In r²SCAN+rVV10 it moves by -0.13 eV from Γ to the zone's boundary.", "HSE06": -1.33, "screened hybrid": -1.29, "r²SCAN+rVV10": -1.21, "rev-vdW-DF2": -1.16}, {"member": "Ta_W–v_S", "note": "HSE06's gap is 2.36 eV.", "HSE06": -1.45, "screened hybrid": -1.41, "r²SCAN+rVV10": -1.26}], "agreement": {"margin": 0.1, "all methods": {"on_each_member's_sign": {"agree": 22, "disagree": 0}, "on_each_pair's_order": {"agree": 141, "disagree": 2, "too_close_to_tell": 88}}, "screened hybrid against HSE06": {"on_each_member's_sign": {"agree": 22, "disagree": 0}, "on_each_pair's_order": {"agree": 171, "disagree": 0, "too_close_to_tell": 60}, "mean_difference": 0.0414, "mean_absolute_difference_as_percent_of_the_mean_size": 4.1, "mean_absolute_difference_in_changes_between_members_as_percent_of_their_mean_size": 16.0}, "r²SCAN+rVV10 against HSE06": {"on_each_member's_sign": {"agree": 22, "disagree": 0}, "on_each_pair's_order": {"agree": 156, "disagree": 0, "too_close_to_tell": 75}, "mean_difference": 0.0886, "mean_absolute_difference_as_percent_of_the_mean_size": 8.8, "mean_absolute_difference_in_changes_between_members_as_percent_of_their_mean_size": 26.0}, "rev-vdW-DF2 against HSE06": {"on_each_member's_sign": {"agree": 18, "disagree": 0}, "on_each_pair's_order": {"agree": 90, "disagree": 2, "too_close_to_tell": 61}, "mean_difference": 0.0756, "mean_absolute_difference_as_percent_of_the_mean_size": 10.8, "mean_absolute_difference_in_changes_between_members_as_percent_of_their_mean_size": 45.3}}}, {"quantity": "the (0/-1) level, in eV above the middle of each method's own gap", "methods_and_checks": ["Plane-wave DFT, of single defects or pairs in free-standing monolayers, in cells of 72 to 252 sites at Γ, with no spin–orbit coupling. Each charge's lowest shape and spin was searched for, and charged cells are corrected to a lone defect. HSE06, r²SCAN+rVV10 and rev-vdW-DF2 are relaxed on their own lattices. The screened hybrid, whose exact exchange follows the sheet's screening, is a single point on HSE06's structure. X_Y is X on a site of Y, v a vacancy, ad an adatom and i an interstitial. The levels missed their lab check, by about 15% of the gap against 12 that were measured on substrates, and ordered those no better than chance. HSE06's type of doping was right in 24 of 26 cases. No formation energy was checked against a measurement."], "members": [{"member": "v_W–v_S", "note": "HSE06's gap is 2.36 eV.", "HSE06": 0.21, "screened hybrid": 0.24, "r²SCAN+rVV10": 0.25, "rev-vdW-DF2": 0.25}, {"member": "Al_W–v_S", "note": "HSE06's gap is 2.36 eV.", "HSE06": 0.0, "screened hybrid": 0.05, "r²SCAN+rVV10": 0.06, "rev-vdW-DF2": 0.02}, {"member": "Si_W–v_S", "note": "HSE06's gap is 2.36 eV. At the charge -1, r²SCAN+rVV10 has another shape or spin than HSE06, and rev-vdW-DF2 starts from that.", "HSE06": 0.41, "screened hybrid": 0.41, "r²SCAN+rVV10": 0.41, "rev-vdW-DF2": 0.42}, {"member": "Sc_W–v_S", "note": "HSE06's gap is 2.36 eV.", "HSE06": -0.2, "screened hybrid": -0.18, "r²SCAN+rVV10": -0.17, "rev-vdW-DF2": -0.23}, {"member": "Ti_W–v_S", "note": "HSE06's gap is 2.36 eV.", "HSE06": -0.31, "screened hybrid": -0.31, "r²SCAN+rVV10": -0.25, "rev-vdW-DF2": -0.26}, {"member": "V_W–v_S", "note": "HSE06's gap is 2.36 eV.", "HSE06": -0.34, "screened hybrid": -0.34, "r²SCAN+rVV10": -0.32, "rev-vdW-DF2": -0.41}, {"member": "Cr_W–v_S", "note": "HSE06's gap is 2.36 eV. At the charge 0, r²SCAN+rVV10 has another shape or spin than HSE06, and rev-vdW-DF2 starts from that.", "HSE06": 0.0, "screened hybrid": -0.04, "r²SCAN+rVV10": 0.03, "rev-vdW-DF2": 0.2}, {"member": "Mn_W–v_S", "note": "HSE06's gap is 2.36 eV.", "HSE06": 0.33, "screened hybrid": 0.38, "r²SCAN+rVV10": 0.42, "rev-vdW-DF2": 0.56}, {"member": "Fe_W–v_S", "note": "HSE06's gap is 2.36 eV. At the charge 0, r²SCAN+rVV10 has another shape or spin than HSE06, and rev-vdW-DF2 starts from that. At the charge -1, r²SCAN+rVV10 has another shape or spin than HSE06, and rev-vdW-DF2 starts from that.", "HSE06": 0.19, "screened hybrid": 0.25, "r²SCAN+rVV10": 0.4, "rev-vdW-DF2": 0.54}, {"member": "Co_W–v_S", "note": "HSE06's gap is 2.36 eV.", "HSE06": 0.23, "screened hybrid": 0.33, "r²SCAN+rVV10": 0.35, "rev-vdW-DF2": 0.36}, {"member": "Ni_W–v_S", "note": "HSE06's gap is 2.36 eV.", "HSE06": 0.39, "screened hybrid": 0.44, "r²SCAN+rVV10": 0.45, "rev-vdW-DF2": 0.46}, {"member": "Cu_W–v_S", "note": "HSE06's gap is 2.36 eV.", "HSE06": 0.22, "screened hybrid": 0.25, "r²SCAN+rVV10": 0.24, "rev-vdW-DF2": 0.2}, {"member": "Zn_W–v_S", "note": "HSE06's gap is 2.36 eV.", "HSE06": 0.13, "screened hybrid": 0.15, "r²SCAN+rVV10": 0.18, "rev-vdW-DF2": 0.13}, {"member": "Y_W–v_S", "note": "HSE06's gap is 2.36 eV.", "HSE06": -0.14, "screened hybrid": -0.11, "r²SCAN+rVV10": -0.1, "rev-vdW-DF2": -0.18}, {"member": "Zr_W–v_S", "note": "HSE06's gap is 2.36 eV.", "HSE06": -0.33, "screened hybrid": -0.31, "r²SCAN+rVV10": -0.28, "rev-vdW-DF2": -0.33}, {"member": "Nb_W–v_S", "note": "HSE06's gap is 2.36 eV. In r²SCAN+rVV10 with spin–orbit coupling a carrier spreads over the cell, unlike in HSE06.", "HSE06": -0.53, "screened hybrid": -0.49, "r²SCAN+rVV10": -0.43, "rev-vdW-DF2": -0.44}, {"member": "Mo_W–v_S", "note": "HSE06's gap is 2.36 eV.", "HSE06": 0.6, "screened hybrid": 0.63, "r²SCAN+rVV10": 0.64, "rev-vdW-DF2": 0.68}, {"member": "Ru_W–v_S", "note": "HSE06's gap is 2.36 eV.", "HSE06": 0.76, "screened hybrid": 0.78, "r²SCAN+rVV10": 0.78, "rev-vdW-DF2": 0.78}, {"member": "Pd_W–v_S", "note": "HSE06's gap is 2.36 eV.", "HSE06": 0.54, "screened hybrid": 0.5, "r²SCAN+rVV10": 0.5, "rev-vdW-DF2": 0.42}, {"member": "Sn_W–v_S", "note": "HSE06's gap is 2.36 eV. At the charge 0, r²SCAN+rVV10 has another shape or spin than HSE06, and rev-vdW-DF2 starts from that.", "HSE06": -0.02, "screened hybrid": 0.01, "r²SCAN+rVV10": 0.01, "rev-vdW-DF2": 0.0}, {"member": "Sb_W–v_S", "note": "HSE06's gap is 2.36 eV.", "HSE06": -0.06, "screened hybrid": -0.03, "r²SCAN+rVV10": -0.03, "rev-vdW-DF2": -0.08}, {"member": "Hf_W–v_S", "note": "HSE06's gap is 2.36 eV.", "HSE06": -0.34, "screened hybrid": -0.32, "r²SCAN+rVV10": -0.3, "rev-vdW-DF2": -0.36}, {"member": "Ta_W–v_S", "note": "HSE06's gap is 2.36 eV. In r²SCAN+rVV10 with spin–orbit coupling a carrier spreads over the cell, unlike in HSE06.", "HSE06": -0.53, "screened hybrid": -0.5, "r²SCAN+rVV10": -0.43, "rev-vdW-DF2": -0.45}], "agreement": {"margin": 0.1, "all methods": {"on_each_member's_sign": {"agree": 18, "disagree": 0, "too_close_to_tell": 5}, "on_each_pair's_order": {"agree": 200, "disagree": 3, "too_close_to_tell": 50}}, "screened hybrid against HSE06": {"on_each_member's_sign": {"agree": 19, "disagree": 0, "too_close_to_tell": 4}, "on_each_pair's_order": {"agree": 218, "disagree": 0, "too_close_to_tell": 35}, "mean_difference": 0.0252, "mean_absolute_difference_as_percent_of_the_mean_size": 10.9, "mean_absolute_difference_in_changes_between_members_as_percent_of_their_mean_size": 7.5}, "r²SCAN+rVV10 against HSE06": {"on_each_member's_sign": {"agree": 18, "disagree": 0, "too_close_to_tell": 5}, "on_each_pair's_order": {"agree": 213, "disagree": 0, "too_close_to_tell": 40}, "mean_difference": 0.0522, "mean_absolute_difference_as_percent_of_the_mean_size": 18.8, "mean_absolute_difference_in_changes_between_members_as_percent_of_their_mean_size": 11.9}, "rev-vdW-DF2 against HSE06": {"on_each_member's_sign": {"agree": 19, "disagree": 0, "too_close_to_tell": 4}, "on_each_pair's_order": {"agree": 202, "disagree": 3, "too_close_to_tell": 48}, "mean_difference": 0.0465, "mean_absolute_difference_as_percent_of_the_mean_size": 25.1, "mean_absolute_difference_in_changes_between_members_as_percent_of_their_mean_size": 26.2}}}]}